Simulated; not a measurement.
{"formula": "Ca3LaMn4O12", "space_group": "Pm", "property": "electric field gradients and quadrupole couplings", "method": {"name": "r²SCAN+U (U = 1.7 eV on Mn)", "program": "dft", "known_error": "In our tests on 74 crystals, none a known magnet or with a U, 83 quadrupole couplings lay typically 10% from the measured ones, but small ones can be far off, and in four salts with nearly degenerate d orbitals Fe's Mössbauer splittings were mostly 1.6 to 3 times too large."}, "notes": ["The gradients are those of the magnetic state, whose order, uneven filling of the orbitals or slight distortion can give a site a gradient or an asymmetry that the structure's symmetry forbids.", "The remaining notes are on the crystal's structure and ground state.", "r²SCAN+U can choose the wrong magnetic order, or give one to a crystal that really has none."], "caution": "Some of these results are doubtful; see the notes after them.", "structure": {"cell": {"a": 5.345, "b": 7.554, "c": 5.362, "beta": 90.3}, "sites": [["Ca", "1a", 0, 0, 0], ["Ca", "1a", 0.4858, 0, 0.4945], ["Ca", "1b", 0.4996, 0.5, 0.4275], ["La", "1b", 0.9891, 0.5, 0.9388], ["Mn", "2c", 0.4928, 0.2446, 0.9614], ["Mn", "2c", 0.9927, 0.2452, 0.4626], ["O", "1a", 0.5649, 0, 0.9398], ["O", "1a", 0.9202, 0, 0.4515], ["O", "1b", 0.0609, 0.5, 0.4631], ["O", "1b", 0.4392, 0.5, 0.9772], ["O", "2c", 0.205, 0.2149, 0.7488], ["O", "2c", 0.2748, 0.2128, 0.2439], ["O", "2c", 0.7095, 0.2885, 0.6785], ["O", "2c", 0.774, 0.2783, 0.1808]], "relaxed_in": "r²SCAN+U (U = 1.7 eV on Mn)", "starting_structure": "a calculated one from the Alexandria database"}, "values": {"sites": null}, "ground_state": {"method": "r²SCAN+U", "program": "dft", "energy_above_hull_meV_per_atom": 6, "magnetic_order": "ferromagnetic"}, "notes_on_the_results": {"notes": ["The gradients are for atoms at rest. Vzz is the tensor's principal value of largest size, in 10²¹ V/m², and η its asymmetry. C_Q is the size of eQVzz/h, for ⁵⁵Mn, which has spin 5/2 and Q = +330 mb (Stone, IAEA, INDC(NDS)-0833, 2021). A site's number counts its element's sites in the structure's order. None is given as a value, since a gradient at Mn didn't settle.", "The gradient at Mn1 didn't settle, since its Vzz of about +0.33 changes by 0.10 on a coarser mesh of k-points.", "The gradient at Mn2 didn't settle, since its Vzz of about −0.27 changes by 0.09 on a coarser mesh of k-points.", "Vzz at other sites: Ca1 −1.71, Ca2 −2.45, Ca3 −2.35, La +8.01 (with η = 0.92, so of unsure sign), O1 +10.7, O2 +10.8, O3 +9.69, O4 +9.85, O5 +10.2, O6 +10.7, O7 +10.2, O8 +10.0.", "At another element's site that isn't called unsure, a coarser mesh of k-points may change the gradient by up to a quarter, or by 0.04 × 10²¹ V/m² where it is small.", "The remaining notes are on the crystal's structure and ground state.", "The electrons with a U may settle in several states, and this is the lowest that a search found in this cell.", "The ground state's Fermi level lies about 0.7 eV above a gap of about 0.6 eV, with 1 electron between them for every 20 atoms.", "The crystal comes out as a metal with its U, which suits insulators: a U favours moments, and an order of charges or orbitals that would open a gap can be missed."]}, "run_times": {"this_property": ["r²SCAN+U single point with electric field gradients, 2 runs (20 atoms, spin-polarised): 1.7 min (392 k-points) and 2.7 min (864 k-points) on 16 vCPUs (AMD EPYC)."]}}